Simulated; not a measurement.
{"series": "Loss of Cl from TeClZ as a radical, in the gas", "what_changes": "the ligand Z, which stays", "about": "These values are gathered from the members' own records, and the series may have further members that aren't given here. A pair of members is compared in the methods that have both. The methods disagree on it if two put it in opposite orders, each by more than any stated margin, and it's otherwise too close to tell if one is within that margin. Signs are counted likewise. A percentage is null where the mean size is within the margin. Agreement between methods doesn't show that they're right.", "quantities": [{"quantity": "the reaction's enthalpy at 298 K, in kJ/mol", "methods_and_checks": ["Single points, in Gaussian bases, on PBE0-D3(BJ) structures, with shared vibrational and spin–orbit terms. CCSD(T) is in a triple-zeta basis, with MP2's correction to quadruple zeta. A member may never have been made. The check that follows covers only the members that are marked as within it. On 36 measured main-group bond enthalpies (nearly all to H, halogens or alkyls, and none of them to Ga or In), ωB97M-V is off by a mean of 10 kJ/mol (3.1%), and passes the marks that were set beforehand."], "members": [{"member": "TeHCl (Z = H)", "note": "It's within the check. TeH has a degenerate ground state, whose spin–orbit lowering (about 22 kJ/mol to first order) is treated only roughly, and may be missed in part or wholly. Every method shares that error.", "ωB97M-V": 244.0, "PBE0-D3(BJ)": 249.0, "r²SCAN-D4": 246.2, "ωB97M(2)": 244.0, "CCSD(T)": 237.1}, {"member": "TeMeCl (Z = Me)", "note": "It's within the check. TeMe has a degenerate ground state, whose spin–orbit lowering (about 22 kJ/mol to first order) is treated only roughly, and may be missed in part or wholly. Every method shares that error.", "ωB97M-V": 256.9, "PBE0-D3(BJ)": 260.9, "r²SCAN-D4": 258.9, "ωB97M(2)": 257.3, "CCSD(T)": 250.2}, {"member": "TeCl2 (Z = Cl)", "note": "It's within the check. TeCl has a degenerate ground state, whose spin–orbit lowering (about 22 kJ/mol to first order) is treated only roughly, and may be missed in part or wholly. Every method shares that error.", "ωB97M-V": 246.8, "PBE0-D3(BJ)": 252.2, "r²SCAN-D4": 251.8, "ωB97M(2)": 247.4, "CCSD(T)": 240.7}], "agreement": {"margin": 4.0, "all methods": {"on_each_member's_sign": {"agree": 3, "disagree": 0}, "on_each_pair's_order": {"agree": 2, "disagree": 0, "too_close_to_tell": 1}}, "PBE0-D3(BJ) against ωB97M-V": {"on_each_member's_sign": {"agree": 3, "disagree": 0}, "on_each_pair's_order": {"agree": 2, "disagree": 0, "too_close_to_tell": 1}, "mean_difference": 4.8, "mean_absolute_difference_as_percent_of_the_mean_size": 1.9, "mean_absolute_difference_in_changes_between_members_as_percent_of_their_mean_size": 10.9}, "r²SCAN-D4 against ωB97M-V": {"on_each_member's_sign": {"agree": 3, "disagree": 0}, "on_each_pair's_order": {"agree": 2, "disagree": 0, "too_close_to_tell": 1}, "mean_difference": 3.07, "mean_absolute_difference_as_percent_of_the_mean_size": 1.2, "mean_absolute_difference_in_changes_between_members_as_percent_of_their_mean_size": 23.3}, "ωB97M(2) against ωB97M-V": {"on_each_member's_sign": {"agree": 3, "disagree": 0}, "on_each_pair's_order": {"agree": 2, "disagree": 0, "too_close_to_tell": 1}, "mean_difference": 0.333, "mean_absolute_difference_as_percent_of_the_mean_size": 0.1, "mean_absolute_difference_in_changes_between_members_as_percent_of_their_mean_size": 4.7}, "CCSD(T) against ωB97M-V": {"on_each_member's_sign": {"agree": 3, "disagree": 0}, "on_each_pair's_order": {"agree": 2, "disagree": 0, "too_close_to_tell": 1}, "mean_difference": -6.57, "mean_absolute_difference_as_percent_of_the_mean_size": 2.6, "mean_absolute_difference_in_changes_between_members_as_percent_of_their_mean_size": 6.2}}}, {"quantity": "the length of the bond that breaks, in Å", "methods_and_checks": ["Relaxed in PBE0-D3(BJ), in the DFT code. On 33 measured gas-phase bond lengths, PBE0-D3(BJ) is off by a mean of 0.009 Å (0.5%), and passes the marks that were set beforehand."], "members": [{"member": "TeHCl (Z = H)", "PBE0-D3(BJ)": 2.332}, {"member": "TeMeCl (Z = Me)", "PBE0-D3(BJ)": 2.338}, {"member": "TeCl2 (Z = Cl)", "PBE0-D3(BJ)": 2.319}]}]}